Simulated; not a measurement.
{"formula": "C20H10Cl2N2O2", "space_group": "P-1", "property": "band gap", "method": {"name": "HSE06, without phonons or spin–orbit coupling, but for the values that name the coupling", "program": "dft", "known_error": ""}, "notes": ["HSE06's band edges were sought on its k-mesh, at points where the ground state's bands lie at or near their edges, and where its own levels pointed to a narrower gap. So a place that symmetry doesn't fix is usually taken from those bands, and is only rough.", "Coordinates of k are in the reciprocal axes of the conventional cell."], "values": {"band_gap_eV": 2.04, "gap_type": "indirect", "valence_top_at": "near k = (−0.31, 0.04, 0.23)", "conduction_bottom_at": "zone-boundary point k = (0.5, −0.5, 0)", "least_direct_gap_eV": 2.18, "least_direct_gap_at": "zone-boundary point k = (0.5, −0.5, 0)", "band_gap_with_spin_orbit_eV": 2.04}, "structure": {"cell": {"a": 3.732, "b": 5.75, "c": 16.685, "alpha": 84.47, "beta": 83.89, "gamma": 90.22}, "sites": [["C", "2i", 0.0182, 0.4104, 0.2245], ["C", "2i", 0.0617, 0.3178, 0.3039], ["C", "2i", 0.0581, 0.5663, 0.6303], ["C", "2i", 0.0717, 0.3959, 0.076], ["C", "2i", 0.1071, 0.3868, 0.9307], ["C", "2i", 0.1529, 0.2896, 0.1553], ["C", "2i", 0.1554, 0.3726, 0.7871], ["C", "2i", 0.1739, 0.2861, 0.0068], ["C", "2i", 0.2212, 0.3488, 0.6442], ["C", "2i", 0.2704, 0.25, 0.7204], ["H", "2i", 0.0257, 0.6383, 0.5692], ["H", "2i", 0.1922, 0.1508, 0.3126], ["H", "2i", 0.3094, 0.1203, 0.0134], ["H", "2i", 0.3505, 0.1259, 0.8674], ["H", "2i", 0.4003, 0.0835, 0.7305], ["O", "2i", 0.3312, 0.1075, 0.1621], ["N", "2i", 0.2135, 0.2793, 0.8627], ["Cl", "2i", 0.3731, 0.2, 0.5618]], "relaxed_in": "r²SCAN+rVV10", "starting_structure": "a measured one from the Crystallography Open Database"}, "ground_state": {"method": "r²SCAN+rVV10", "program": "dft", "energy_above_hull_meV_per_atom": 244, "band_gap_eV": 1.48, "magnetic_order": "none"}, "notes_on_the_results": {"notes": ["Spin–orbit coupling doesn't change the gap in r²SCAN on this structure, and so is taken not to change HSE06's."]}, "run_times": {"this_property": ["HSE06 single point with band energies (36 atoms, 60 k-points, bands at 7 k-points): 87 s on 32 vCPUs (Intel Xeon).", "r²SCAN single point, 2 runs (36 atoms): 5 s (30 k-points) and 18 s (120 k-points) on 16 vCPUs.", "r²SCAN single point with band energies, 3 runs (36 atoms, 30 k-points): from 6 s (bands at 30 k-points) to 13 s (bands at 38 k-points) on 16 vCPUs, summing to 28 s.", "r²SCAN+SOC single point with band energies (36 atoms, 30 k-points, with a search for the band edges over many further k-points): 20 s on 16 vCPUs (AMD EPYC).", "Together these used 65 vCPU-minutes.", "Of these, the runs added for a study of the band edges with spin–orbit coupling (methods run: r²SCAN, r²SCAN+SOC) used 19 vCPU-minutes.", "A calculation may also rest on runs that weren't added for it."]}}